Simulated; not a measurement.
{"film": "amorphous CaMgSi₂O₆", "guest": "Os", "method": "Plane-wave PAW DFT in our DFT code, at Γ, in fixed periodic cells with one added atom of the guest. Many starts were proposed by a learned potential, and r²SCAN found every structure here, with a cutoff of 330 eV, coarse grids and a held total spin. Energies are single points at those structures, with a free spin and the program's search for lower electronic states, in r²SCAN, r²SCAN+rVV10 and PBEsol at 570 eV, and in HSE06 and DD-PBE0 at 510 eV. (The cutoffs are smooth, and the program's warnings quote their upper ends, 10% higher.) Another method may prefer another site, spin or path than r²SCAN's. DD-PBE0 is PBE0 with 1/ε∞ of exact exchange, here 0.38. A full shell with a wide gap was tested for a magnetic state only in r²SCAN. There is no spin–orbit coupling, and no thermal or zero-point term. A cell's highest filled and lowest empty Kohn–Sham levels are given where they lie at the guest, shifted for its images, which can put them outside the gap.", "cells": "The film is modelled by 6 periodic cells, with no surface, which were chosen from 8 for a low energy, a wide gap and few dangling bonds. First the learned potential PET-MAD-S 1.6 quenched them from the melt at a median rate of about 70 K/ps, with springs to keep hot anions from pairing. r²SCAN, in an earlier build of our DFT code, then aged each by keeping whichever of over 100 local disturbances lowered it, and r²SCAN+rVV10 relaxed it to zero stress. This record uses 2 of them.", "check_against_measurements": "We found no measured energy of solution or charge level to check these against. Ten ions' bonds in silica, two silicate glasses and As₂Se₃ were a mean of 3.7% from those in X-ray absorption, and mostly too long, which missed our mark of 3%. The measured ions have compensating charges nearby, which these lack, and six are in a glass of another composition.", "known_errors": "Cells scatter by a median 0.14 eV, and in 10 trials another seed's first search moved the stablest energy by a mean of 0.15 eV (each about 6% of a typical one), and at worst by 0.65 eV. In cells four times as large, 9 energies at charge +1 moved by a mean of 0.02 eV (about 1%), 16 at +2 by 0.10 eV (2%), and 10 at higher charges by 0.25 eV (5%), and at worst by 0.53 eV. About a tenth of charged sites have a potential that is centred away from the guest, and can be further off. VASP's r²SCAN, at the same structures, differed from 21 energies of solution by a mean of 0.04 eV (1.5%). A search twice as hard found a site over 0.1 eV lower for 16 of 81 charges, and ended that much higher for 3. Real films have rarer and deeper sites, and other defects, than a few small cells do, and their density may differ.", "film_alone": {"atoms_in_a_cell": {"Ca": 11, "Mg": 11, "O": 66, "Si": 22}, "density_g_per_cm3": 2.88, "r²SCAN_permittivity_at_Γ_as_a_median_of_three_cells": {"static": 7.91, "optical": 2.63}, "gap_at_Γ_eV": {"r²SCAN": 4.8, "r²SCAN+rVV10": 4.7, "PBEsol": 4.13, "HSE06": 5.9, "DD-PBE0": 7.95}}, "definitions": "An energy of solution is that of moving one atom from its own crystal (hcp Os, relaxed in each semilocal method on a dense mesh), or from the vacuum, to the lowest site found in a cell. Any electrons go to or from the middle of that method's gap. A real contact sets another Fermi level, and each eV higher adds the charge × 1 eV, so a negative energy needn't mean that the metal dissolves. A charge is the whole cell's, and needn't be the guest's oxidation state. Its images are corrected by Kumagai and Oba's scheme. Charges from −1 to +4 were tried. A learned potential relaxed over 100 starts in a cell, in its voids and its bonds, and at each charge r²SCAN relaxed the lowest few and some others. In cell 1 r²SCAN also started from low sites found there for V, Rh and Sn. In cell 2 r²SCAN also started from low sites found there for Pt and Hf. The guest replaces no atom, so a slow reaction with the film could end lower. A charge has values only if r²SCAN leaves no loose electron, hole or spin in the film in at least half of the cells, though the film's own bonds may take up or give a pair of electrons. A level under 0 or over the gap lies in a band. Two of the film's atoms count as bonded up to 0.33 Å over their covalent radii's sum, unless both are Si, Ge, B or P and they share two or more N, O or C neighbours. A bond is listed as broken or made only if their distance also changes by over 0.5 Å, and a metal's contacts with metals, Si or Ge aren't listed.", "stablest_charge_at_mid-gap": {"r²SCAN": "+1", "r²SCAN+rVV10": "+1", "PBEsol": "+1", "HSE06": "+2", "DD-PBE0": "+3"}, "its_mean_energy_of_solution_eV": {"from_its_crystal": {"r²SCAN": 4.24, "r²SCAN+rVV10": 4.2, "PBEsol": 4.4}, "from_the_free_atom": {"r²SCAN": -3.84, "r²SCAN+rVV10": -4.36, "PBEsol": -5.06, "HSE06": -3.7, "DD-PBE0": -4.05}}, "references'_moments_μB": {"the_free_atom": 4.0}, "mean_charge_levels_over_the_valence_edge_eV": {"r²SCAN": {"+4/+3": 1.22, "+3/+2": 1.8, "+2/+1": 2.27, "+1/0": 2.84, "0/−1": 3.43}, "r²SCAN+rVV10": {"+4/+3": 1.23, "+3/+2": 1.8, "+2/+1": 2.27, "+1/0": 2.84, "0/−1": 3.42}, "PBEsol": {"+4/+3": 1.2, "+3/+2": 1.43, "+2/+1": 1.84, "+1/0": 2.66, "0/−1": 3.01}, "HSE06": {"+4/+3": 1.96, "+3/+2": 2.74, "+2/+1": 3.1, "+1/0": 3.72, "0/−1": 4.35}, "DD-PBE0": {"+4/+3": 3.04, "+3/+2": 4.09, "+2/+1": 4.4, "+1/0": 4.94, "0/−1": 5.69}}, "methods_agree_on": {"the_stablest_charge": false, "the_sign_from_its_crystal": true, "the_sign_from_the_free_atom": true}, "by_charge": {"−1": {"mean_from_its_crystal_eV": {"r²SCAN": 5.71, "r²SCAN+rVV10": 5.76, "PBEsol": 5.94}, "mean_from_the_free_atom_eV": {"r²SCAN": -2.38, "r²SCAN+rVV10": -2.81, "PBEsol": -3.52, "HSE06": -1.39, "DD-PBE0": -0.84}, "r²SCAN_lowest_sites": {"cell 1": {"from_its_crystal_eV": 5.83, "charge_correction_in_that_eV": 0.19, "film's_bonds_changed": {"broken": {"Ca–O": 20, "Mg–O": 12, "Si–O": 4}, "made": {"Ca–O": 18, "Mg–O": 15, "Si–O": 3}}, "neighbours_Å": "O 1.93, O 2.14, Si 2.21, O 2.58, Ca 2.89, Mg 3.35", "guest's_Bader_charge_e": -0.63, "cell's_moment_μB": 1.0, "guest's_Hirshfeld_moment_μB": 0.81, "highest_filled_level": {"over_the_film's_valence_edge_eV": 3.56, "share_on_the_guest": 0.54}, "lowest_empty_level": {"over_the_film's_valence_edge_eV": 4.97, "share_on_the_guest": 0.68}, "atoms_within_3.6_Å_of_the_guest_xyz": "O -0.60 -1.72 -0.65; O 1.50 1.34 0.71; Si -1.97 0.78 -0.64; O 2.32 -0.87 -0.74; Si 2.66 0.61 -0.21; Ca 0.72 -0.70 -2.71; Mg -2.34 -1.85 0.32; O -1.80 1.40 -2.22; O -2.67 -0.43 1.74; O 1.67 -2.31 1.51; O -3.14 -0.41 -0.89; Ca 0.43 3.27 0.01; O -0.51 0.96 3.12; Mg 0.62 -1.39 2.99; Ca 1.05 -3.19 -0.71; Si -1.82 -0.02 3.03; Mg 1.55 1.62 2.75; O -2.94 2.00 0.05"}, "cell 2": {"from_its_crystal_eV": 5.59, "charge_correction_in_that_eV": 0.25, "film's_bonds_changed": {"broken": {"Si–O": 3}, "made": {"Mg–O": 2}}, "neighbours_Å": "O 1.87, Si 2.22, O 2.29, Si 2.35", "guest's_Bader_charge_e": -0.63, "cell's_moment_μB": 1.0, "guest's_Hirshfeld_moment_μB": 0.75, "highest_filled_level": {"over_the_film's_valence_edge_eV": 3.26, "share_on_the_guest": 0.61}, "lowest_empty_level": {"over_the_film's_valence_edge_eV": 4.34, "share_on_the_guest": 0.64}, "atoms_within_3.6_Å_of_the_guest_xyz": "O -1.00 -1.07 1.16; Si 0.25 1.88 1.16; O -0.03 1.84 -1.36; Si 1.68 -0.90 1.38; O -0.23 -2.57 -0.86; Mg -2.82 -0.46 1.51; O 1.46 2.80 0.72; O 0.36 1.62 2.81; Mg -0.77 -2.99 1.12; O 2.11 -2.39 0.83; Mg 1.78 -2.56 -1.07; O -1.14 2.90 1.14; Si -1.41 2.23 -2.05; O -2.60 1.90 -0.92; O 1.18 -1.28 2.92; O 3.09 -0.04 1.45; O -3.41 -0.82 -0.46; O 2.59 -1.21 -2.13; O 2.96 1.40 -1.44; Mg 1.55 2.99 -1.27"}}}, "0": {"mean_from_its_crystal_eV": {"r²SCAN": 4.69, "r²SCAN+rVV10": 4.69, "PBEsol": 4.99}, "mean_from_the_free_atom_eV": {"r²SCAN": -3.4, "r²SCAN+rVV10": -3.88, "PBEsol": -4.47, "HSE06": -2.78, "DD-PBE0": -2.55}, "r²SCAN_lowest_sites": {"cell 1": {"from_its_crystal_eV": 4.56, "film's_bonds_changed": {"broken": {"Ca–O": 19, "Mg–O": 14, "Si–O": 4}, "made": {"Ca–O": 16, "Mg–O": 16, "Si–O": 3}}, "neighbours_Å": "O 1.95, O 2.10, Si 2.25, O 2.27, O 2.35, Mg 3.08", "guest's_Bader_charge_e": -0.14, "cell's_moment_μB": 0, "highest_filled_level": {"over_the_film's_valence_edge_eV": 3.43, "share_on_the_guest": 0.65}, "atoms_within_3.6_Å_of_the_guest_xyz": "O -0.60 -1.85 -0.19; O 1.76 -0.45 -1.06; Si -1.78 0.98 -0.96; O -1.93 0.06 1.20; O 1.64 1.61 0.49; Si 2.68 0.77 -0.45; Mg -2.46 -1.67 0.12; O 1.92 -1.97 1.21; Mg 0.87 -1.14 2.73; Ca 0.68 -0.20 -3.03; Si -1.48 0.37 2.73; Ca 1.17 -2.80 -1.00; O -2.99 -0.15 -1.17; O -1.49 1.51 -2.54; O -0.29 1.43 2.98; O -2.68 2.28 -0.32; Mg 1.72 1.93 2.48"}, "cell 2": {"from_its_crystal_eV": 4.81, "film's_bonds_changed": {"broken": {"Mg–O": 1, "Si–O": 2}, "made": {"Mg–O": 1}}, "neighbours_Å": "O 1.93, O 2.03, Si 2.27, O 2.66, Mg 2.86", "guest's_Bader_charge_e": -0.12, "cell's_moment_μB": 2.0, "guest's_Hirshfeld_moment_μB": 1.62, "highest_filled_level": {"over_the_film's_valence_edge_eV": 1.76, "share_on_the_guest": 0.77}, "lowest_empty_level": {"over_the_film's_valence_edge_eV": 3.26, "share_on_the_guest": 0.68}, "atoms_within_3.6_Å_of_the_guest_xyz": "O 0.51 -1.19 1.43; O -0.05 1.65 -1.18; Si 0.34 1.85 1.27; O -0.05 -2.57 -0.68; Mg -2.44 -0.38 1.44; Si 2.07 -1.40 1.90; O 1.58 2.68 0.77; Si -1.38 2.13 -1.96; O -1.04 2.84 1.23; O 0.58 1.50 2.87; Mg -0.49 -3.03 1.28; O -2.60 1.94 -0.86; O -3.29 -0.86 -0.38; O 2.62 -1.21 -1.90; Mg 2.04 -2.67 -0.83; Mg 1.61 2.86 -1.23; O 3.10 -0.17 1.65; O 1.38 0.78 -3.21; O 3.05 1.38 -1.30"}}}, "+1": {"mean_from_its_crystal_eV": {"r²SCAN": 4.24, "r²SCAN+rVV10": 4.2, "PBEsol": 4.4}, "mean_from_the_free_atom_eV": {"r²SCAN": -3.84, "r²SCAN+rVV10": -4.36, "PBEsol": -5.06, "HSE06": -3.55, "DD-PBE0": -3.52}, "r²SCAN_lowest_sites": {"cell 1": {"from_its_crystal_eV": 3.57, "charge_correction_in_that_eV": 0.13, "film's_bonds_changed": {"broken": {"Ca–O": 19, "Mg–O": 13, "Si–O": 4}, "made": {"Ca–O": 16, "Mg–O": 16, "Si–O": 3}}, "neighbours_Å": "O 1.88, O 2.06, O 2.19, Si 2.28, O 2.28, Mg 3.15", "guest's_Bader_charge_e": 0.31, "cell's_moment_μB": 1.0, "guest's_Hirshfeld_moment_μB": 0.77, "highest_filled_level": {"over_the_film's_valence_edge_eV": 2.2, "share_on_the_guest": 0.54}, "lowest_empty_level": {"over_the_film's_valence_edge_eV": 3.37, "share_on_the_guest": 0.67}, "atoms_within_3.6_Å_of_the_guest_xyz": "O -0.62 -1.71 -0.46; O 1.69 -0.40 -1.11; O -1.84 0.04 1.18; Si -1.83 0.98 -0.95; O 1.57 1.59 0.44; Si 2.66 0.77 -0.49; O 1.82 -1.93 1.18; Mg -2.47 -1.69 0.10; Si -1.45 0.34 2.74; Mg 0.89 -1.14 2.80; O -3.02 -0.15 -1.14; O -0.22 1.37 2.94; O -1.47 1.50 -2.51; Ca 0.77 -0.32 -3.18; Ca 1.17 -2.92 -1.05; O -2.65 2.28 -0.28; Mg 1.78 1.93 2.46"}, "cell 2": {"from_its_crystal_eV": 4.91, "charge_correction_in_that_eV": 0.19, "film's_bonds_changed": {"broken": {"Ca–O": 1, "Mg–O": 3, "Si–O": 2}, "made": {"Mg–O": 3}}, "neighbours_Å": "O 2.04, O 2.05, O 2.10, O 2.15, Si 2.42", "guest's_Bader_charge_e": 0.8, "cell's_moment_μB": 1.0, "guest's_Hirshfeld_moment_μB": 0.84, "highest_filled_level": {"over_the_film's_valence_edge_eV": 1.49, "share_on_the_guest": 0.7}, "lowest_empty_level": {"over_the_film's_valence_edge_eV": 2.89, "share_on_the_guest": 0.72}, "atoms_within_3.6_Å_of_the_guest_xyz": "O 0.93 -0.05 -1.81; O -1.03 0.76 1.60; O -0.39 -2.06 0.00; O -0.28 2.02 -0.66; Si 1.35 -0.71 1.87; Si -0.25 2.13 2.06; Si 2.55 0.20 -1.60; O 2.69 1.62 -0.68; O 1.09 2.70 1.46; O 1.64 -2.31 1.66; Si -1.70 2.50 -1.30; Si -1.00 -2.94 -1.25; Ca -0.76 -0.53 -3.29; Mg -0.63 -2.79 1.93; O 2.75 0.11 2.10; O -3.42 -0.50 0.25; O 3.20 -1.05 -0.89; Mg 1.29 3.20 -0.47; O -1.95 1.44 -2.52; Mg -2.80 -0.01 2.14; O 0.56 -0.89 3.40"}}}, "+2": {"mean_from_its_crystal_eV": {"r²SCAN": 4.37, "r²SCAN+rVV10": 4.29, "PBEsol": 4.62}, "mean_from_the_free_atom_eV": {"r²SCAN": -3.71, "r²SCAN+rVV10": -4.28, "PBEsol": -4.84, "HSE06": -3.7, "DD-PBE0": -3.94}, "r²SCAN_lowest_sites": {"cell 1": {"from_its_crystal_eV": 3.84, "charge_correction_in_that_eV": 0.7, "film's_bonds_changed": {"broken": {"Ca–O": 20, "Mg–O": 13, "Si–O": 4}, "made": {"Ca–O": 18, "Mg–O": 15, "Si–O": 3}}, "neighbours_Å": "O 1.81, O 2.07, O 2.12, O 2.15, Si 2.38", "guest's_Bader_charge_e": 0.79, "cell's_moment_μB": 2.0, "guest's_Hirshfeld_moment_μB": 1.38, "highest_filled_level": {"over_the_film's_valence_edge_eV": 0.44, "share_on_the_guest": 0.64}, "lowest_empty_level": {"over_the_film's_valence_edge_eV": 2.14, "share_on_the_guest": 0.56}, "atoms_within_3.6_Å_of_the_guest_xyz": "O -0.63 -1.62 -0.50; O 1.66 -0.38 -1.17; O -1.77 0.07 1.17; O 1.46 1.51 0.43; Si -1.91 1.01 -0.98; O 1.75 -1.84 1.16; Si 2.63 0.78 -0.52; Mg -2.52 -1.65 0.15; Si -1.45 0.37 2.76; Mg 0.89 -1.11 2.87; O -0.20 1.37 2.95; O -3.08 -0.11 -1.09; O -1.48 1.49 -2.51; Ca 0.80 -0.31 -3.27; Ca 1.20 -2.96 -1.12; O -2.55 2.34 -0.26"}, "cell 2": {"from_its_crystal_eV": 4.91, "charge_correction_in_that_eV": 0.51, "film's_bonds_changed": {"broken": {"Ca–O": 1, "Mg–O": 2, "Si–O": 2}, "made": {"Ca–O": 3, "Mg–O": 4, "Si–O": 1}}, "neighbours_Å": "O 2.02, O 2.02, O 2.04, O 2.17", "guest's_Bader_charge_e": 1.1, "cell's_moment_μB": 2.0, "guest's_Hirshfeld_moment_μB": 1.66, "highest_filled_level": {"over_the_film's_valence_edge_eV": 1.49, "share_on_the_guest": 0.76}, "lowest_empty_level": {"over_the_film's_valence_edge_eV": 2.88, "share_on_the_guest": 0.73}, "atoms_within_3.6_Å_of_the_guest_xyz": "O 1.12 0.09 -1.68; O -0.76 0.42 1.83; O -0.17 1.98 -0.45; O -0.18 -2.10 0.49; Si -0.06 1.85 2.35; Ca -0.66 -0.68 -2.84; Si 2.73 0.21 -1.30; Si -1.62 2.42 -1.02; Si -0.86 -3.03 -0.71; O 2.86 1.53 -0.27; O -1.89 1.41 -2.28; O 1.25 2.50 1.77; Mg 1.45 3.08 -0.13; O -2.77 2.13 0.15; O 3.28 -1.12 -0.64; O -3.41 -0.63 0.65"}}}, "+3": {"mean_from_its_crystal_eV": {"r²SCAN": 4.97, "r²SCAN+rVV10": 4.84, "PBEsol": 5.25}, "mean_from_the_free_atom_eV": {"r²SCAN": -3.11, "r²SCAN+rVV10": -3.73, "PBEsol": -4.21, "HSE06": -3.49, "DD-PBE0": -4.05}, "r²SCAN_lowest_sites": {"cell 1": {"from_its_crystal_eV": 4.92, "charge_correction_in_that_eV": 1.62, "film's_bonds_changed": {"broken": {"Ca–O": 22, "Mg–O": 15, "Si–O": 3}, "made": {"Ca–O": 18, "Mg–O": 15, "Si–O": 3}}, "neighbours_Å": "O 1.92, O 1.96, O 1.96, O 1.99", "guest's_Bader_charge_e": 1.58, "cell's_moment_μB": 3.0, "guest's_Hirshfeld_moment_μB": 2.3, "highest_filled_level": {"over_the_film's_valence_edge_eV": -0.4, "share_on_the_guest": 0.63}, "lowest_empty_level": {"over_the_film's_valence_edge_eV": 1.31, "share_on_the_guest": 0.72}, "atoms_within_3.6_Å_of_the_guest_xyz": "O -0.77 1.25 -1.24; O -1.76 -0.07 0.86; O 1.62 0.09 -1.10; O 1.13 -1.07 1.23; O 1.51 2.39 0.29; Si 2.47 1.45 -0.62; Si -1.89 0.58 2.40; O -0.84 1.77 2.53; Si -2.34 1.69 -1.41; Si 1.02 -2.76 1.35; Mg -3.00 -1.24 -0.15; Ca 0.98 -2.72 -1.59; Ca 0.51 0.44 -3.23; O -0.07 -3.30 0.33; Mg 0.45 -0.78 3.26; Mg 1.33 2.24 2.34"}, "cell 2": {"from_its_crystal_eV": 5.03, "charge_correction_in_that_eV": 1.05, "film's_bonds_changed": {"broken": {"Ca–O": 12, "Mg–O": 7, "Si–O": 4}, "made": {"Ca–O": 13, "Mg–O": 13, "Si–O": 3}}, "neighbours_Å": "O 2.05, O 2.07, O 2.13, O 2.17, O 2.21, O 2.21", "guest's_Bader_charge_e": 1.57, "cell's_moment_μB": 1.0, "guest's_Hirshfeld_moment_μB": 0.83, "highest_filled_level": {"over_the_film's_valence_edge_eV": 0.98, "share_on_the_guest": 0.67}, "lowest_empty_level": {"over_the_film's_valence_edge_eV": 2.04, "share_on_the_guest": 0.74}, "atoms_within_3.6_Å_of_the_guest_xyz": "O -0.69 -1.55 1.15; O 1.83 -0.84 -0.47; O 0.76 1.49 -1.32; O 1.40 1.28 1.05; O -1.99 0.50 0.83; O -1.41 -0.66 -1.57; Si -2.27 -1.05 1.27; Si 1.87 2.09 -0.29; Mg -0.96 2.52 -1.23; O -0.72 3.09 0.61; Mg -1.67 1.97 2.01; Si 2.41 -1.15 -1.96; Si -2.35 -2.11 -1.38; Si -1.97 0.25 -2.93; O -0.20 1.50 3.22; O 1.59 -0.42 -3.17; O -3.09 -1.81 0.06"}}}, "+4": {"mean_from_its_crystal_eV": {"r²SCAN": 6.16, "r²SCAN+rVV10": 5.96, "PBEsol": 6.11}, "mean_from_the_free_atom_eV": {"r²SCAN": -1.92, "r²SCAN+rVV10": -2.6, "PBEsol": -3.35, "HSE06": -2.49, "DD-PBE0": -3.11}, "r²SCAN_lowest_sites": {"cell 1": {"from_its_crystal_eV": 5.87, "charge_correction_in_that_eV": 2.6, "film's_bonds_changed": {"broken": {"Ca–O": 9, "Mg–O": 2}, "made": {"Ca–O": 7, "Mg–O": 1}}, "neighbours_Å": "O 1.97, O 1.98, O 2.06, O 2.06, O 2.10, O 2.12", "guest's_Bader_charge_e": 2.02, "cell's_moment_μB": 2.0, "guest's_Hirshfeld_moment_μB": 1.44, "highest_filled_level": {"over_the_film's_valence_edge_eV": -0.04, "share_on_the_guest": 0.66}, "lowest_empty_level": {"over_the_film's_valence_edge_eV": 1.07, "share_on_the_guest": 0.65}, "atoms_within_3.6_Å_of_the_guest_xyz": "O -0.73 -1.77 0.46; O 0.66 1.85 -0.24; O 0.38 0.26 2.00; O 1.92 -0.71 0.27; O -0.28 -0.35 -2.06; O -1.98 0.57 0.54; Si 1.97 -0.29 1.91; Mg -1.46 -0.79 2.41; Ca -1.14 2.28 1.94; Si -1.75 -0.97 -2.62; Si -3.32 0.57 -0.46; O -2.95 -0.32 -1.75; Si -0.50 -3.38 0.67; Ca 1.66 -1.75 -2.58; Si 1.78 3.10 -0.27"}, "cell 2": {"from_its_crystal_eV": 6.45, "charge_correction_in_that_eV": 2.24, "film's_bonds_changed": {"broken": {"Ca–O": 14, "Mg–O": 7, "Si–O": 4}, "made": {"Ca–O": 13, "Mg–O": 12, "Si–O": 3}}, "neighbours_Å": "O 1.91, O 2.05, O 2.07, O 2.10, O 2.13, O 2.15", "guest's_Bader_charge_e": 2.01, "cell's_moment_μB": 2.0, "guest's_Hirshfeld_moment_μB": 1.47, "highest_filled_level": {"over_the_film's_valence_edge_eV": -0.24, "share_on_the_guest": 0.65}, "lowest_empty_level": {"over_the_film's_valence_edge_eV": 0.84, "share_on_the_guest": 0.66}, "atoms_within_3.6_Å_of_the_guest_xyz": "O 1.57 -0.93 -0.55; O 0.66 1.50 -1.23; O -1.82 0.50 0.84; O -0.67 -1.59 1.20; O 1.37 1.21 1.09; O -1.38 -0.64 -1.53; Si -2.23 -1.06 1.31; Si 1.82 2.10 -0.23; Mg -1.01 2.66 -1.20; O -0.69 3.08 0.66; Si 2.33 -1.16 -2.02; Mg -1.70 2.01 2.06; Si -2.36 -2.10 -1.35; Si -1.99 0.31 -2.87; O 1.49 -0.37 -3.16; O -3.09 -1.74 0.08; O -0.23 1.47 3.23"}}}}, "doubts": ["Some of these results are doubtful; see the notes after them."], "notes_on_the_results": {"doubts": ["At charge 0, the cells' sites rank quite differently in PBEsol than in r²SCAN, so the mean there is probably too high, and its levels unsure."]}, "run_times": ["the guest's starting places, by geometry alone, 2 runs: 12 s each on 4 vCPUs (AMD EPYC 9755).", "relaxations with a learned potential, and not DFT, 24 runs (111 atoms): 4 to 30 s each on one shared H100.", "relaxations at each charge, in r²SCAN at the searches' cutoff, in our DFT code, 2 runs (111 atoms): 380 to 382 s each on one H100.", "relaxations at each charge, in r²SCAN at the searches' cutoff, in our DFT code, 14 runs (111 atoms): 623 to 2,861 s each on 4 vCPUs (AMD EPYC 9755).", "relaxations of the film with the guest taken out, in r²SCAN at the searches' cutoff, in our DFT code, 10 runs (110 atoms): 195 to 1,359 s each on 4 vCPUs (AMD EPYC 9755).", "single points in r²SCAN, with the search for lower states, in our DFT code, 10 runs (110 atoms): 56 to 425 s each on 8 vCPUs (AMD EPYC 9755).", "single points in r²SCAN, then r²SCAN+rVV10, then PBEsol, with the search for lower states, in our DFT code, 14 runs (110 to 111 atoms): 50 to 425 s each on 8 vCPUs (AMD EPYC, AMD EPYC 9755, Intel Xeon).", "single points in HSE06, then DD-PBE0, with the search for lower states, in our DFT code, 2 runs (110 atoms): 20 to 23 s each on one H200.", "single points in HSE06, then DD-PBE0, with the search for lower states, in our DFT code, 12 runs (111 atoms): 32 to 55 s each on one H100.", "the free atom in r²SCAN, in our DFT code (1 atoms): 30 s on 8 vCPUs (AMD EPYC).", "the free atom in r²SCAN+rVV10, in our DFT code (1 atoms): 38 s on 8 vCPUs (AMD EPYC).", "the free atom in PBEsol, in our DFT code (1 atoms): 22 s on 8 vCPUs (AMD EPYC).", "the free atom in HSE06, in our DFT code (1 atoms): 49 s on 8 vCPUs (AMD EPYC).", "the free atom in DD-PBE0, in our DFT code (1 atoms): 108 s on 8 vCPUs (AMD EPYC 9755).", "the guest's own crystal, relaxed in r²SCAN, in our DFT code (2 atoms): 19 s on 8 vCPUs (AMD EPYC).", "the guest's own crystal, relaxed in r²SCAN+rVV10, in our DFT code (2 atoms): 22 s on 8 vCPUs (AMD EPYC).", "the guest's own crystal, relaxed in PBEsol, in our DFT code (2 atoms): 13 s on 8 vCPUs (AMD EPYC)."]}